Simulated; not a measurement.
{"formula": "HfTi2Ta", "space_group": "P4/mmm", "property": "magnetic ordering temperature, exchange couplings and magnons", "method": {"name": "r²SCAN linear response, with a classical Monte Carlo", "program": "The DFT code and UppASD 6.0.2"}, "notes": ["The spins are turned slightly, with all the electrons free to relax, and the energy is mapped on E = −Σ J e·e over pairs of unit vectors, so a positive J favours parallel spins.", "The Curie–Weiss temperature is much rougher than an ordering temperature, and can have the wrong sign where couplings compete.", "A coupling's neighbours are the number of such pairs that an atom of its first site has, on average.", "The values leave out spin–orbit coupling.", "The remaining notes are on the crystal's structure and ground state.", "r²SCAN can give a metal moments that are too large, or that the real one lacks, and can choose the wrong order."], "caution": "Some of these results are doubtful; see the notes after them.", "structure": {"cell": {"a": 3.368, "c": 6.691}, "sites": [["Hf", "1a", 0, 0, 0], ["Ti", "2h", 0.5, 0.5, 0.2746], ["Ta", "1b", 0, 0, 0.5]], "relaxed_in": "r²SCAN", "starting_structure": "a calculated one from the Alexandria database"}, "values": {"neel_temperature_K": 878, "mean_field_temperature_K": 1260, "curie_weiss_temperature_K": -353, "model_keeps_the_order": true, "magnon_bandwidth_meV": 397, "fastest_magnon_speed_km_per_s": 97, "slowest_magnon_speed_km_per_s": 33, "mean_spins_with_what_they_induce_μB": {"Ti": 1.91}, "chief_couplings": [{"pair": "Ti–Ti", "distance_Å": 3.02, "neighbours": 1, "spins": "opposed", "J_meV": -83.0}, {"pair": "Ti–Ti", "distance_Å": 3.37, "neighbours": 4, "spins": "opposed", "J_meV": -32.0}, {"pair": "Ti–Ti", "distance_Å": 3.67, "neighbours": 1, "spins": "opposed", "J_meV": -21.1}, {"pair": "Ti–Ti", "distance_Å": 4.52, "neighbours": 4, "spins": "parallel", "J_meV": 9.6}, {"pair": "Ti–Ti", "distance_Å": 4.76, "neighbours": 4, "spins": "parallel", "J_meV": 15.3}, {"pair": "Ti–Ti", "distance_Å": 4.98, "neighbours": 4, "spins": "parallel", "J_meV": 2.6}]}, "ground_state": {"method": "r²SCAN", "program": "dft", "energy_above_hull_meV_per_atom": 69, "magnetic_order": "antiferromagnetic"}, "notes_on_the_results": {"notes": ["The state that began with all its spins parallel has lost its moments, and lies 83 meV per spin above this order in r²SCAN, which is far less than parallel spins do in the model. So its spins don't follow the model, and none of these values can be relied on.", "In this calculation it is a metal.", "All of one atom's couplings add up to: Ti +326 meV. In such a sum each counts as positive where it favours this order. The model fades them out between 12 and 24 Å, and each sum is of the faded ones, though the chief couplings are given whole. In the model, parallel spins lie 208 meV per spin above this order, with the structure held.", "In the model this order is stable against every small turn, so no spiral, canting or other order lies lower.", "The magnons are from linear spin-wave theory without anisotropy. The higher magnons would be broadened by the electrons' spin flips.", "The response is on a k-mesh of 576 points, with a smearing of 0.1 eV.", "A metal's distant couplings converge slowly. In our test on 142 metals of up to 16 atoms, by the force theorem, a k-mesh 1.5 times as fine, with the couplings faded out by 36 Å, changed the mean-field temperature by a median 1%. It changed those stiffnesses and magnon speeds that we would give as values by a median 3%, and one in ten by over 14%, and it reversed the order's stability against small turns in 9 of the metals."]}, "run_times": {"this_property": ["r²SCAN single point (8 atoms, 96 k-points, spin-polarised, light settings): 13 s on 4 vCPUs (Intel Xeon).", "r²SCAN single point with exchange couplings (8 atoms, 576 k-points, spin-polarised): 17 min on 8 vCPUs (Intel Xeon).", "UppASD, classical Heisenberg Monte Carlo temperature scan with the model's ground state and spin waves (4 spins and 3,028 couplings per cell, supercells of some thousands of spins): 6.6 min on 4 vCPUs (AMD EPYC).", "Together these used 2.8 vCPU-hours."]}}